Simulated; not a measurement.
{"material": "amorphous SiO₂/largely crystalline HfO₂ with an oxide layer of 75% Nb and 25% Dy", "family": "dipole layers between amorphous silica and largely crystalline hafnia", "design": {"dopant": "Dy", "codopant": "Nb", "share": 75}, "added_cations_1e14_per_cm2": {"Dy": 1.81, "Nb": 5.44}, "method": "Learned potentials made this structure. NEP89 quenched the two films, and PET-MAD relaxed them, and then, with every mass set to 25 u, melted the middle of the stack at 5000 K, held it at 3200 K for 4.5 ps, cooled it to 1400 K in 9 ps and then to 100 K, and relaxed it. r²SCAN in our DFT code at 500 eV (PAW, Γ point, dipole correction) then relaxed it for up to 12 steps, towards 0.12 eV/Å. Atoms tagged 0 stayed where the potentials put them, and those tagged 2 moved as one body. The undoped stacks' and crystalline oxides' values were calculated beforehand in our DFT code, with the same PAW files. A threshold shift is the vacuum step of a blank, which is the same stack with a layer of HfO₂, less this stack's. The learned potential is poor for open 4f shells, so it melted Y in place of Dy, and only the DFT relaxation tells the two apart. There Dy is trivalent, with its 4f electrons held in the core, so their levels are left out of the gap.", "check_against_measurements": "This method missed its check: for six elements, differences between mean shifts were 0.32 V off, where 0.25 was allowed and predicting no change gives 0.44. That supports a large change's direction, and not its size. The other quantities are unchecked. Measured with Dy alone, in other stacks: about −0.25 V from a 1 nm cap, of which an unknown share reached the interface (Van Elshocht et al., Journal of Vacuum Science and Technology B 27, 209, 2009). No measured shift was compared for Nb.", "limits": "There is no silicon channel, gate metal or fixed charge, and the layer was put at the interface by hand. The potentials have no explicit long-range electrostatics. PET-MAD's energies favour large dipoles more than r²SCAN's do, so it probably exaggerates differences between layers. The slab's free faces can set its gap. The melt's height is fixed by an assumed volume for each oxide, which the added thickness mostly repeats.", "note": "This is one small glass. Its step scatters from glass to glass by 0.6 to 1.2 V, depending on the layer, so only the mean of many is a prediction. A state's shares are as our DFT code divides it among the atoms, and another division would give other shares.", "caution": "Some of these results are doubtful; see the notes after them.", "zero_of_the_shifts": "The blank only adds HfO₂ to HfO₂, which should shift nothing, yet its vacuum step lies 0.26 ± 0.05 V from that of the stack with no layer, for an unknown cause. So the zero of these shifts is unsure by about that much, and those from the blank were mostly more negative than the measured ones. This layer's mean shift is negative from the blank and positive from the stack with no layer, so the calculation doesn't show which way it moves a threshold.", "threshold_shift_of_all_cells_V": {"mean": -0.151, "standard_error": 0.07, "cells": 128, "mean_from_the_stack_with_no_layer": 0.113}, "r2SCAN": {"vacuum_step_hafnia_less_silica_eV": -1.017, "slab_gap_eV": 3.427, "highest_filled_state_shares": {"O": 0.94, "Si": 0.0, "Hf": 0.05, "Dy": 0.0, "Nb": 0.01}, "lowest_empty_state_shares": {"O": 0.3, "Si": 0.0, "Hf": 0.05, "Dy": 0.01, "Nb": 0.64}, "threshold_shift_V": 0.019, "largest_force_left_eV_per_angstrom": 0.112, "dopants": {"Dy": {"effective_coordination_number": 5.43, "oxygen_bond_angstrom": 2.251, "share_of_its_oxygens_on_Si": 0.17, "share_of_its_oxygens_on_Hf": 0.67}, "Nb": {"effective_coordination_number": 4.93, "oxygen_bond_angstrom": 1.93, "share_of_its_oxygens_on_Si": 0.19, "share_of_its_oxygens_on_Hf": 0.63}}, "Si_O_Si_bridges": 45, "oxygens_on_one_Si": 6, "O_O_bonds": 0}, "structure_from_the_learned_potentials": {"cell_angstrom": [10.5, 10.5, 30.0], "elements": "O O Si Si Si Si O Si O O O Si O O O O O O O O Si Si Si Si O O O O O O O Si O O O O O O Si O Si O O O Si Si Si Si O O Si Si Si O O O Si O O O O O O Si Si Si O O O O O O Hf O O O Hf O Hf O O Hf Hf O Hf O O O O Hf O Hf Hf O O O O O O O O O O O O O O O O Hf O O Hf Hf O Hf O O O O Hf Hf Hf O Hf Hf Hf Hf O O O O O O Hf O O O O Hf Hf O O Hf O O Dy O O O Nb O Dy O Nb O O O Nb Nb O O Nb O Nb O O O O O", "tags": "01000011111001110101001001000010001001101101101111101111101100010011000011211122222122212221112211222121211111121222211212121221121122211211212111111111111111111111111111", "positions_angstrom": [[1.488, 1.186, 7.086], [3.44, 1.418, 9.965], [5.208, 3.607, 6.43], [2.001, 6.512, 8.651], [0.108, 1.765, 7.78], [2.524, 10.424, 6.86], [9.073, 2.462, 11.027], [6.646, 1.84, 14.674], [3.146, 3.165, 11.796], [3.559, 0.541, 12.377], [7.014, 7.891, 15.558], [10.142, 4.735, 8.08], [2.964, 9.984, 8.379], [8.59, 8.208, 10.689], [4.594, 9.591, 10.38], [6.797, 0.977, 13.339], [0.076, 7.246, 5.286], [5.705, 9.935, 17.221], [6.92, 10.474, 6.298], [5.625, 9.293, 12.725], [5.449, 0.636, 6.632], [6.545, 5.991, 6.571], [4.245, 4.358, 11.719], [3.738, 6.014, 6.295], [5.057, 3.62, 8.046], [8.088, 4.579, 12.006], [7.717, 6.801, 5.816], [5.443, 2.107, 5.953], [2.614, 6.814, 5.462], [1.752, 9.341, 5.928], [2.035, 7.061, 10.221], [5.653, 4.68, 9.109], [9.348, 0.839, 7.271], [1.266, 7.563, 7.654], [7.127, 10.425, 10.883], [9.539, 5.99, 7.26], [3.376, 6.123, 7.88], [3.103, 8.472, 12.192], [8.309, 3.853, 10.557], [9.103, 8.836, 6.401], [4.218, 9.595, 11.962], [0.464, 1.949, 9.306], [10.342, 3.314, 7.3], [7.486, 1.177, 15.936], [6.94, 4.371, 13.14], [9.23, 7.217, 6.215], [2.777, 1.635, 11.437], [7.006, 10.143, 12.487], [4.558, 4.998, 10.247], [6.838, 3.802, 9.873], [10.31, 1.469, 10.679], [4.172, 0.146, 9.257], [1.778, 7.67, 11.736], [1.056, 0.579, 18.744], [9.239, 4.542, 9.432], [1.476, 6.777, 13.114], [9.366, 8.375, 12.104], [7.96, 9.428, 8.495], [1.147, 1.419, 11.623], [9.653, 0.032, 10.322], [6.523, 4.466, 6.004], [3.907, 4.44, 5.867], [3.986, 0.092, 6.112], [8.296, 9.679, 10.036], [1.427, 7.761, 6.038], [8.323, 10.082, 7.069], [5.599, 3.808, 12.406], [3.629, 5.58, 12.556], [5.176, 6.732, 6.104], [1.083, 5.178, 8.691], [6.45, 5.825, 8.222], [5.37, 0.556, 8.252], [7.702, 1.622, 20.567], [6.664, 5.753, 13.9], [7.537, 4.282, 22.892], [4.344, 4.66, 15.09], [4.127, 6.965, 20.572], [9.36, 5.724, 21.119], [7.538, 8.063, 24.27], [0.542, 6.816, 22.689], [4.037, 4.288, 22.901], [5.788, 5.398, 23.175], [4.035, 8.066, 24.276], [9.332, 8.136, 20.398], [5.788, 0.154, 23.183], [0.537, 4.287, 22.901], [9.287, 1.517, 24.663], [2.314, 0.63, 20.981], [2.286, 1.522, 24.67], [4.037, 2.818, 24.294], [5.787, 1.519, 24.661], [0.456, 7.134, 20.659], [7.629, 7.042, 20.449], [0.827, 3.432, 20.004], [2.287, 9.214, 24.707], [2.287, 3.966, 24.714], [3.262, 3.358, 20.19], [9.522, 4.164, 17.584], [9.284, 3.962, 24.712], [0.54, 9.541, 22.891], [4.03, 1.569, 22.708], [4.131, 7.182, 14.997], [2.286, 6.772, 24.654], [7.297, 8.246, 18.731], [7.536, 1.564, 22.706], [4.138, 8.438, 19.118], [0.574, 5.809, 19.107], [5.634, 5.584, 20.842], [1.851, 4.095, 14.688], [5.778, 4.527, 18.812], [9.571, 5.994, 15.507], [4.025, 6.817, 22.69], [5.847, 9.502, 19.362], [0.539, 8.064, 24.275], [5.789, 9.21, 24.702], [2.287, 0.16, 23.188], [7.537, 9.537, 22.884], [7.163, 0.622, 18.812], [9.295, 0.386, 21.063], [4.036, 9.541, 22.891], [2.576, 9.749, 19.328], [0.537, 2.817, 24.295], [4.294, 1.797, 20.652], [9.288, 6.767, 24.643], [0.363, 1.535, 20.487], [9.287, 5.398, 23.175], [2.287, 5.404, 23.179], [0.385, 4.537, 16.124], [5.876, 0.374, 21.073], [5.79, 3.964, 24.713], [7.644, 5.33, 19.267], [5.897, 8.115, 20.893], [5.785, 6.77, 24.641], [0.539, 1.569, 22.708], [7.537, 2.815, 24.291], [2.329, 5.752, 21.022], [4.548, 3.06, 17.768], [9.286, 9.207, 24.7], [1.548, 6.399, 15.608], [9.46, 4.333, 19.622], [9.289, 0.154, 23.184], [9.317, 2.106, 18.975], [7.536, 6.81, 22.687], [5.767, 1.462, 17.457], [4.23, 0.596, 19.018], [0.454, 8.647, 11.76], [7.75, 9.381, 16.889], [9.006, 3.053, 21.104], [7.12, 3.064, 17.61], [9.527, 0.358, 17.058], [0.851, 10.316, 16.825], [0.014, 8.934, 15.472], [3.276, 2.894, 15.953], [5.183, 1.821, 15.39], [0.079, 7.252, 14.655], [2.085, 8.33, 20.618], [3.901, 5.635, 18.937], [8.462, 9.517, 12.899], [8.863, 2.316, 17.116], [2.248, 4.636, 19.273], [5.952, 5.687, 17.106], [6.002, 2.84, 20.146], [3.008, 5.718, 14.358], [7.281, 3.279, 14.305], [5.853, 6.496, 15.465], [1.775, 8.937, 17.646], [9.376, 7.168, 13.154], [10.034, 2.737, 15.696], [2.022, 0.966, 16.08], [1.902, 4.077, 17.433]]}, "structure_after_r2SCAN": {"cell_angstrom": [10.5, 10.5, 30.0], "elements": "O O Si Si Si Si O Si O O O Si O O O O O O O O Si Si Si Si O O O O O O O Si O O O O O O Si O Si O O O Si Si Si Si O O Si Si Si O O O Si O O O O O O Si Si Si O O O O O O Hf O O O Hf O Hf O O Hf Hf O Hf O O O O Hf O Hf Hf O O O O O O O O O O O O O O O O Hf O O Hf Hf O Hf O O O O Hf Hf Hf O Hf Hf Hf Hf O O O O O O Hf O O O O Hf Hf O O Hf O O Dy O O O Nb O Dy O Nb O O O Nb Nb O O Nb O Nb O O O O O", "tags": "01000011111001110101001001000010001001101101101111101111101100010011000011211122222122212221112211222121211111121222211212121221121122211211212111111111111111111111111111", "positions_angstrom": [[1.488, 1.186, 7.086], [3.446, 1.419, 9.965], [5.208, 3.607, 6.43], [2.001, 6.512, 8.651], [0.108, 1.765, 7.78], [2.524, 10.424, 6.86], [9.064, 2.419, 10.985], [6.896, 1.787, 14.669], [3.205, 3.166, 11.804], [3.575, 0.542, 12.378], [7.264, 7.835, 15.539], [10.142, 4.735, 8.08], [2.964, 9.984, 8.379], [8.658, 8.156, 10.678], [4.608, 9.601, 10.382], [6.931, 0.953, 13.307], [0.076, 7.246, 5.286], [6.094, 9.863, 17.216], [6.92, 10.474, 6.298], [5.65, 9.302, 12.733], [5.449, 0.636, 6.632], [6.545, 5.991, 6.571], [4.317, 4.348, 11.742], [3.738, 6.014, 6.295], [5.057, 3.62, 8.046], [8.148, 4.566, 11.962], [7.717, 6.801, 5.816], [5.443, 2.107, 5.953], [2.614, 6.814, 5.462], [1.752, 9.341, 5.928], [2.065, 7.044, 10.224], [5.653, 4.68, 9.109], [9.348, 0.839, 7.271], [1.266, 7.563, 7.654], [7.17, 10.361, 10.877], [9.539, 5.99, 7.26], [3.376, 6.123, 7.88], [3.145, 8.466, 12.195], [8.318, 3.82, 10.527], [9.103, 8.836, 6.401], [4.246, 9.601, 11.968], [0.47, 1.936, 9.302], [10.342, 3.314, 7.3], [7.819, 1.124, 15.863], [7.034, 4.344, 13.122], [9.23, 7.217, 6.215], [2.801, 1.646, 11.442], [7.056, 10.098, 12.48], [4.582, 4.991, 10.26], [6.844, 3.785, 9.848], [10.328, 1.448, 10.676], [4.172, 0.146, 9.257], [1.832, 7.64, 11.752], [1.417, 0.487, 18.724], [9.244, 4.53, 9.419], [1.575, 6.734, 13.127], [9.416, 8.307, 12.112], [7.96, 9.428, 8.495], [1.169, 1.438, 11.618], [9.7, -0.006, 10.325], [6.523, 4.466, 6.004], [3.907, 4.44, 5.867], [3.986, 0.092, 6.112], [8.348, 9.63, 10.035], [1.427, 7.761, 6.038], [8.323, 10.082, 7.069], [5.674, 3.785, 12.412], [3.754, 5.593, 12.58], [5.176, 6.732, 6.104], [1.083, 5.178, 8.691], [6.45, 5.825, 8.222], [5.37, 0.556, 8.252], [8.127, 1.538, 20.541], [6.803, 5.737, 13.87], [7.972, 4.2, 22.871], [4.576, 4.676, 15.122], [4.543, 6.89, 20.553], [9.782, 5.641, 21.103], [7.973, 7.981, 24.25], [0.977, 6.734, 22.668], [4.472, 4.206, 22.88], [6.223, 5.317, 23.154], [4.471, 7.984, 24.256], [9.753, 8.047, 20.378], [6.223, 0.072, 23.162], [0.973, 4.205, 22.88], [9.722, 1.435, 24.643], [2.746, 0.563, 20.941], [2.722, 1.44, 24.65], [4.472, 2.736, 24.274], [6.223, 1.437, 24.64], [0.876, 7.051, 20.644], [8.057, 6.955, 20.42], [1.268, 3.325, 19.941], [2.723, 9.132, 24.687], [2.722, 3.884, 24.693], [3.72, 3.318, 20.207], [9.9, 4.075, 17.6], [9.719, 3.88, 24.692], [0.975, 9.459, 22.87], [4.465, 1.487, 22.687], [4.344, 7.176, 15.046], [2.721, 6.69, 24.634], [7.73, 8.175, 18.694], [7.971, 1.482, 22.685], [4.555, 8.379, 19.121], [0.989, 5.725, 19.098], [6.045, 5.498, 20.822], [2.141, 4.057, 14.696], [6.166, 4.454, 18.803], [9.772, 5.844, 15.474], [4.46, 6.735, 22.67], [6.278, 9.416, 19.337], [0.974, 7.982, 24.255], [6.225, 9.128, 24.682], [2.723, 0.078, 23.168], [7.973, 9.455, 22.864], [7.569, 0.549, 18.767], [9.706, 0.286, 21.035], [4.471, 9.459, 22.87], [2.981, 9.674, 19.274], [0.972, 2.735, 24.275], [4.695, 1.718, 20.636], [9.724, 6.685, 24.622], [0.758, 1.456, 20.478], [9.722, 5.316, 23.154], [2.722, 5.322, 23.159], [0.68, 4.483, 16.114], [6.3, 0.297, 21.046], [6.226, 3.882, 24.693], [8.057, 5.227, 19.262], [6.331, 8.022, 20.865], [6.221, 6.688, 24.621], [0.974, 1.487, 22.688], [7.972, 2.733, 24.271], [2.744, 5.676, 20.998], [4.885, 3.012, 17.768], [9.721, 9.125, 24.68], [1.732, 6.379, 15.612], [9.886, 4.241, 19.628], [9.724, 0.072, 23.163], [9.668, 2.059, 18.977], [7.971, 6.729, 22.666], [6.101, 1.393, 17.481], [4.633, 0.532, 18.987], [0.501, 8.607, 11.78], [8.133, 9.312, 16.836], [9.494, 2.933, 21.122], [7.463, 3.001, 17.555], [9.873, 0.34, 17.05], [1.183, 10.246, 16.821], [0.14, 8.803, 15.582], [3.588, 2.862, 15.96], [5.466, 1.748, 15.439], [0.198, 7.171, 14.651], [2.484, 8.268, 20.57], [4.303, 5.589, 18.914], [8.489, 9.431, 12.897], [9.19, 2.247, 17.092], [2.665, 4.558, 19.25], [6.301, 5.612, 17.09], [6.422, 2.734, 20.075], [3.21, 5.734, 14.409], [7.443, 3.25, 14.259], [6.081, 6.464, 15.481], [2.179, 8.879, 17.586], [9.462, 7.109, 13.164], [10.287, 2.713, 15.636], [2.294, 0.924, 16.043], [2.256, 4.038, 17.408]]}, "notes_on_the_results": {"known_limit": "Where our DFT code holds a lanthanide's 4f shell in the core, it uses pslibrary's PAW files with an added f projector. That projector was set by agreement with VASP, so a repeat in VASP isn't wholly independent. "}, "run_times": ["melt and quench of 2 cells with the learned potential PET-MAD, 64 runs (170 atoms): 2,602 to 6,623 s each on 4 vCPUs (AMD EPYC, Intel Xeon).", "r²SCAN relaxation in our DFT code, 128 runs (170 atoms): 112 to 731 s each on 16 vCPUs (AMD EPYC, Intel Xeon).", "HSE06 single point in our DFT code, 4 runs (170 atoms): 587 to 910 s each on 16 vCPUs (AMD EPYC, Intel Xeon)."]}